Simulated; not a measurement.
{"formula": "PtAsP", "space_group": "P2_13", "property": "second-order optical susceptibility", "method": {"name": "r²SCAN perturbation theory to third order, for the electrons at low frequency with the ions held", "program": "The DFT code, with our own scripts for the figures over directions", "known_error": "In our tests on CdTe, ZnGeP₂, GaAs and ZnO, whose gaps in r²SCAN are under 1.5 eV, the largest entries were 1.2, 1.2, 1.35 and 3.2 times those measured with infrared light (ZnO's by Zu et al., arXiv:2304.14532), and a smaller entry was far rougher."}, "notes": ["The response has local fields but no excitons, and keeps r²SCAN's own gap, which is about 1.2 eV on its k-mesh, though a mesh can miss the band edges.", "d is half of χ⁽²⁾, in Voigt's notation with x, y and z along a, b and c. Symmetry, and Kleinman's at low frequency, gives the entries that aren't listed, and all change sign in the inverted crystal.", "A powder's d is Kurtz and Perry's root mean square over orientations, which ignores phase matching. The largest d is a size, without its sign.", "A direction in square brackets is a lattice vector's.", "The values leave out spin–orbit coupling."], "structure": {"cell": {"a": 5.866}, "sites": [["Pt", "4a", 0.2591, 0.2591, 0.2591], ["As", "4a", 0.636, 0.636, 0.636], ["P", "4a", 0.8628, 0.8628, 0.8628]], "relaxed_in": "r²SCAN", "starting_structure": "a calculated one from the Materials Project"}, "values": {"powder_d_pm_per_V": 20.8, "largest_d_with_pump_and_harmonic_polarised_alike_pm_per_V": 28.4, "light_polarised_for_that_d": "along [111]", "d_pm_per_V": {"d14": -24.6}, "refractive_index": 4.448, "miller_ratio_pm_per_V": 0.003}, "ground_state": {"method": "r²SCAN", "program": "dft", "energy_above_hull_meV_per_atom": 17, "magnetic_order": "none"}, "notes_on_the_results": {"notes": ["Miller's ratio is the powder's d over the cube of the mean linear susceptibility. The run bounds its own numerical error at 0.04 pm/V in an entry of d.", "The remaining notes are on the crystal's structure and ground state.", "At its size, the gap in r²SCAN is typically 20 to 40% too narrow, by our tests, and can be under half the real one."]}, "run_times": {"this_property": ["r²SCAN DFPT Raman tensors and χ⁽²⁾ with their ground state (12 atoms, 4×4×4 k-mesh, 7×7×7 k-mesh for the density and further k-points of its own for the field's response): 5.1 min on 16 vCPUs (Intel Xeon)."]}}